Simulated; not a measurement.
{"formula": "K2NaAgSe2", "space_group": "Ibam", "property": "refractive index and optical absorption", "method": {"name": "r²SCAN+rVV10 by independent particles, moved to HSE06's gap, without excitons, local fields, phonons or spin–orbit coupling", "program": "dft", "known_error": "In our tests on 54 crystals with direct gaps over 1.2 eV, it missed the refractive index measured below the gap by 3% on average, while Abbe numbers were about a quarter too high, and absorption near the edge was often only half the measured."}, "notes": ["The onsets share the error of HSE06's gap. In our tests on 80 compounds of Cu or Ag, HSE06 missed the measured gap by 0.35 eV on average, and was usually too narrow.", "The remaining notes are on the crystal's structure and ground state.", "r²SCAN+rVV10 puts Cu's and Ag's filled d levels too high, so such a compound's gap is typically 0.6 to 1.1 eV too narrow, and can close."], "caution": "Some of these results are doubtful; see the notes after them.", "structure": {"cell": {"a": 6.501, "b": 15.217, "c": 6.459}, "sites": [["K", "8j", 0.2411, 0.3279, 0], ["Na", "4a", 0, 0, 0.25], ["Ag", "4b", 0.5, 0, 0.25], ["Se", "8j", 0.2425, 0.6095, 0]], "relaxed_in": "r²SCAN+rVV10", "starting_structure": "a calculated one from the Alexandria database"}, "values": {"refractive_index_at_long_wavelengths": 2.14, "electronic_permittivity": 4.56, "refractive_index_at_589_nm": 2.33, "refractive_index_at_589_nm_by_polarisation": {"along a": 2.31, "along b": 2.31, "along c": 2.35}, "birefringence_at_long_wavelengths": 0.026, "birefringence_at_589_nm": 0.041, "abbe_number": null, "onset_of_direct_absorption_at_1_per_μm_eV": 2.26, "onset_above_band_gap_eV": 0.08, "onset_of_direct_absorption_at_10_per_μm_eV": 3.38, "direct_absorption_at_589_nm_per_μm": 0, "efficiency_of_an_ideal_solar_cell_0.5_μm_thick_by_direct_absorption_percent": 16.7}, "ground_state": {"method": "r²SCAN+rVV10", "program": "dft", "energy_above_hull_meV_per_atom": 10, "magnetic_order": "none"}, "notes_on_the_results": {"notes": ["Every transition is moved up by 0.50 eV, which makes the least direct gap 2.18 eV, as in HSE06. That is also its band gap.", "The transition across r²SCAN+rVV10's least direct gap, at Γ, is allowed: its Kane energy 2|p|²/m is 1.63 eV, as a mean over polarisations (0.00 along a, 0.00 along b and 4.9 along c). Another strong transition lies only 0.09 eV higher, and isn't counted.", "Some polarisation reaches 1 per μm at 2.19 eV, and at 2.56 eV all of them do, a spread of 0.37 eV. By axis, it is first reached at 2.28 eV along a, 2.56 eV along b and 2.19 eV along c.", "Up to 9 eV, the mean ε₂, smoothed by 0.1 eV, has peaks of 4.2 at 4.2 eV and 6.3 at 6.6 eV.", "The mean index rises by 0.1649 from 656 to 486 nm, for an Abbe number of 8.1, which doesn't count, since the crystal absorbs at or near those wavelengths.", "Sunlight (AM1.5G) offers 11.0 mA/cm² above the band gap of 2.18 eV, of which a film 500 nm thick on a mirror, with no reflection at its front, absorbs 9.7. With only the radiative loss of a perfect absorber with that gap, a film's efficiency would be 16.7%.", "Spin–orbit coupling, which is left out, narrows the band gap by 0.05 eV, and may move the onsets by as much."]}, "run_times": {"this_property": ["HSE06 single point with band energies (12 atoms, 32 k-points, bands at 3 k-points): 57 s on 16 vCPUs (Intel Xeon).", "r²SCAN+rVV10 single point with independent-particle optics (12 atoms, 72 k-points, 36-point k-mesh for the optics, 136 bands, k·p interpolation between the k-points): 78 s on 4 vCPUs (Intel Xeon).", "r²SCAN+rVV10 single point with independent-particle optics (12 atoms, 72 k-points, 1 k-point for the optics, 22 empty bands): 58 s on 4 vCPUs (Intel Xeon).", "Together these used 24 vCPU-minutes."]}}